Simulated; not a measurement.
{"material": "amorphous SiO₂/largely crystalline HfO₂ with an oxide layer of 75% Al and 25% La", "family": "dipole layers between amorphous silica and largely crystalline hafnia", "design": {"dopant": "Al", "codopant": "La", "share": 25}, "added_cations_1e14_per_cm2": {"Al": 5.44, "La": 1.81}, "method": "Learned potentials made this structure. NEP89 quenched the two films, and PET-MAD relaxed them, and then, with every mass set to 25 u, melted the middle of the stack at 5000 K, held it at 3200 K for 4.5 ps, cooled it to 1400 K in 9 ps and then to 100 K, and relaxed it. r²SCAN at 500 eV (PAW, Γ point, dipole correction) then relaxed it for up to 12 steps, towards 0.12 eV/Å. Atoms tagged 0 stayed where the potentials put them, and those tagged 2 moved as one body. The undoped stacks' and crystalline oxides' values were calculated beforehand in the DFT code, with the same PAW files. A threshold shift is the vacuum step of a blank, which is the same stack with a layer of HfO₂, less this stack's.", "check_against_measurements": "This method missed its check: for six elements, differences between mean shifts were 0.32 V off, where 0.25 was allowed and predicting no change gives 0.44. That supports a large change's direction, and not its size. The other quantities are unchecked. Measured with Al alone, in other stacks: +40 mV for each 10¹⁴/cm² (Suarez-Segovia et al., IEEE Electron Device Letters), and +0.12 V for 0.56 nm of its oxide (Zheng et al., IEEE Transactions on Electron Devices, 2022).", "limits": "There is no silicon channel, gate metal or fixed charge, and the layer was put at the interface by hand. The potentials have no explicit long-range electrostatics. PET-MAD's energies favour large dipoles more than r²SCAN's do, so it probably exaggerates differences between layers. The slab's free faces can set its gap. The melt's height is fixed by an assumed volume for each oxide, which the added thickness mostly repeats.", "note": "This is one small glass. Its step scatters from glass to glass by 0.6 to 1.2 V, depending on the layer, so only the mean of many is a prediction. A state's shares are as the DFT code divides it among the atoms, and another division would give other shares.", "zero_of_the_shifts": "The blank only adds HfO₂ to HfO₂, which should shift nothing, yet its vacuum step lies 0.26 ± 0.05 V from that of the stack with no layer, for an unknown cause. So the zero of these shifts is unsure by about that much, and those from the blank were mostly more negative than the measured ones. This layer's mean shift is negative from the blank and positive from the stack with no layer, so the calculation doesn't show which way it moves a threshold.", "threshold_shift_of_all_cells_V": {"mean": -0.22, "standard_error": 0.081, "cells": 126, "mean_from_the_stack_with_no_layer": 0.052}, "r2SCAN": {"vacuum_step_hafnia_less_silica_eV": -2.41, "slab_gap_eV": 2.969, "highest_filled_state_shares": {"O": 0.94, "Si": 0.04, "Hf": 0.0, "Al": 0.0, "La": 0.02}, "lowest_empty_state_shares": {"O": 0.39, "Si": 0.0, "Hf": 0.61, "Al": 0.0, "La": 0.0}, "threshold_shift_V": 1.121, "largest_force_left_eV_per_angstrom": 0.063, "dopants": {"Al": {"effective_coordination_number": 4.61, "oxygen_bond_angstrom": 1.838, "share_of_its_oxygens_on_Si": 0.27, "share_of_its_oxygens_on_Hf": 0.64}, "La": {"effective_coordination_number": 4.52, "oxygen_bond_angstrom": 2.387, "share_of_its_oxygens_on_Si": 0.3, "share_of_its_oxygens_on_Hf": 0.5}}, "Si_O_Si_bridges": 44, "oxygens_on_one_Si": 8, "O_O_bonds": 0}, "structure_from_the_learned_potentials": {"cell_angstrom": [10.5, 10.5, 29.0], "elements": "O O O Si O Si Si Si Si O O O Si O O Si O O Si O Si O O Si O Si O Si O Si O O O O O Si O O Si O Si O O O O O O Si O O O O O O O Si O Si Si Si Si O Si O O O O O Si O O O O Hf O Hf Hf O O O O O O O O O Hf Hf O O O Hf O Hf O O O O Hf O Hf O O O Hf O Hf Hf O O O O Hf Hf Hf O Hf Hf O Hf O O O Hf Hf Hf O O O Hf O Hf O O O O O O O O Hf O O O Al O O Al O O O O O Al O Al Al O La La O Al O O", "tags": "10100111100101111100001100001000111111010101001000010001111010110101010022122122122221112121112222212211211121221221111211112212122111212111122211111111111111111111", "positions_angstrom": [[2.772, 4.996, 10.508], [8.64, 5.703, 7.663], [2.495, 9.868, 9.144], [5.654, 4.928, 6.854], [6.681, 10.021, 8.963], [6.089, 1.013, 9.216], [2.216, 3.211, 14.44], [1.918, 7.437, 12.216], [1.572, 4.77, 9.364], [6.353, 4.644, 8.3], [8.553, 8.902, 7.545], [2.046, 3.362, 12.805], [1.719, 0.686, 8.644], [9.29, 1.91, 11.199], [7.026, 5.89, 11.522], [10.131, 0.564, 10.791], [4.91, 1.005, 10.34], [10.204, 10.318, 12.187], [2.967, 1.622, 6.075], [2.766, 3.223, 5.764], [8.082, 9.222, 9.043], [2.188, 3.916, 8.133], [7.819, 7.918, 9.981], [1.711, 4.458, 11.689], [8.873, 7.211, 5.516], [7.969, 4.474, 8.51], [9.904, 9.843, 5.504], [2.728, 4.519, 6.718], [9.362, 5.168, 12.513], [0.227, 0.651, 6.045], [0.451, 7.987, 6.886], [4.494, 1.259, 5.582], [7.42, 3.376, 12.151], [9.213, 10.166, 9.743], [8.493, 4.496, 10.008], [2.838, 8.361, 9.488], [0.976, 1.152, 10.02], [6.157, 8.184, 12.097], [8.563, 2.838, 6.122], [4.788, 1.775, 13.054], [8.208, 5.837, 6.093], [7.144, 2.076, 9.811], [2.876, 1.287, 7.669], [6.93, 0.73, 12.001], [8.455, 3.114, 7.736], [5.592, 3.574, 5.988], [1.338, 5.874, 12.428], [9.53, 8.482, 6.332], [0.432, 0.506, 7.661], [6.58, 5.996, 6.045], [1.726, 0.815, 5.383], [1.797, 7.856, 10.644], [4.114, 5.325, 6.979], [0.811, 6.047, 8.672], [7.326, 1.817, 5.707], [7.458, 7.431, 11.491], [4.384, 9.909, 12.257], [5.208, 0.757, 11.935], [4.594, 8.398, 11.765], [1.43, 6.865, 7.42], [7.712, 2.028, 11.311], [1.761, 5.754, 6.269], [8.15, 4.728, 11.587], [0.64, 4.036, 10.498], [8.563, 4.352, 5.437], [3.505, 7.519, 12.602], [5.712, 1.647, 7.821], [4.311, 8.211, 10.17], [5.797, 2.002, 6.25], [8.668, 7.731, 12.53], [2.737, 7.598, 8.05], [9.898, 2.016, 5.741], [8.185, 3.118, 21.803], [9.659, 10.117, 23.188], [9.645, 3.293, 15.874], [9.66, 3.117, 23.188], [1.821, 8.367, 22.085], [6.454, 10.012, 17.758], [0.455, 4.865, 23.556], [2.934, 6.617, 21.8], [1.844, 3.11, 17.89], [5.656, 6.619, 21.606], [8.514, 1.368, 23.616], [3.262, 4.867, 23.614], [8.183, 6.62, 21.804], [7.238, 3.602, 17.965], [5.781, 3.126, 19.352], [5.332, 6.518, 19.601], [0.454, 8.368, 23.559], [4.699, 8.226, 16.082], [5.654, 10.118, 21.607], [7.695, 3.842, 16.062], [4.386, 1.609, 19.393], [0.042, 5.259, 16.104], [0.408, 3.116, 21.6], [5.703, 1.367, 23.563], [2.937, 3.118, 21.8], [8.514, 8.37, 23.617], [4.408, 3.116, 23.19], [6.809, 1.401, 19.979], [7.072, 1.369, 22.092], [3.261, 1.368, 23.613], [6.495, 8.407, 19.86], [4.432, 3.271, 17.536], [7.073, 4.868, 22.09], [6.322, 0.068, 14.699], [0.282, 6.479, 19.475], [0.407, 10.274, 19.278], [0.405, 10.116, 21.601], [1.176, 6.156, 17.612], [0.406, 6.618, 21.601], [8.515, 4.87, 23.616], [3.05, 4.867, 18.158], [7.07, 8.369, 22.093], [1.824, 4.866, 22.085], [3.774, 3.167, 14.872], [0.51, 3.062, 19.459], [5.509, 10.35, 19.496], [10.018, 1.652, 18.446], [4.405, 10.117, 23.191], [9.687, 4.573, 19.275], [4.41, 4.678, 19.648], [8.882, 6.914, 19.037], [0.075, 1.492, 16.389], [1.822, 1.368, 22.084], [9.659, 6.618, 23.188], [6.447, 6.553, 17.957], [5.703, 4.867, 23.561], [9.292, 9.516, 18.504], [4.406, 6.616, 23.19], [5.658, 3.117, 21.606], [3.268, 1.327, 17.73], [6.909, 4.975, 20.002], [1.464, 0.134, 17.486], [3.261, 8.367, 23.612], [1.173, 8.364, 19.669], [0.454, 1.368, 23.556], [4.307, 0.639, 16.172], [1.66, 4.903, 19.928], [1.584, 1.346, 20.012], [7.753, 8.391, 18.06], [2.933, 10.118, 21.801], [8.183, 10.118, 21.804], [5.702, 8.367, 23.566], [5.805, 6.804, 16.261], [3.781, 9.886, 18.531], [1.587, 4.525, 15.134], [5.156, 1.483, 14.752], [6.266, 5.251, 15.498], [0.816, 8.049, 13.178], [9.976, 6.546, 14.869], [9.409, 0.296, 15.558], [6.152, 2.748, 15.497], [5.828, 9.634, 16.081], [3.586, 6.931, 18.804], [10.061, 6.692, 13.139], [4.851, 4.092, 15.894], [8.655, 5.44, 16.922], [8.559, 9.879, 13.704], [2.715, 8.311, 17.167], [4.05, 5.621, 16.559], [8.115, 5.22, 18.635], [7.163, 8.178, 16.112], [1.527, 1.883, 15.07]]}, "structure_after_r2SCAN": {"cell_angstrom": [10.5, 10.5, 29.0], "elements": "O O O Si O Si Si Si Si O O O Si O O Si O O Si O Si O O Si O Si O Si O Si O O O O O Si O O Si O Si O O O O O O Si O O O O O O O Si O Si Si Si Si O Si O O O O O Si O O O O Hf O Hf Hf O O O O O O O O O Hf Hf O O O Hf O Hf O O O O Hf O Hf O O O Hf O Hf Hf O O O O Hf Hf Hf O Hf Hf O Hf O O O Hf Hf Hf O O O Hf O Hf O O O O O O O O Hf O O O Al O O Al O O O O O Al O Al Al O La La O Al O O", "tags": "10100111100101111100001100001000111111010101001000010001111010110101010022122122122221112121112222212211211121221221111211112212122111212111122211111111111111111111", "positions_angstrom": [[2.798, 5.018, 10.495], [8.64, 5.703, 7.663], [2.51, 9.882, 9.127], [5.654, 4.928, 6.854], [6.681, 10.021, 8.963], [6.084, 1.015, 9.212], [2.395, 3.568, 14.468], [1.949, 7.496, 12.152], [1.588, 4.779, 9.357], [6.353, 4.644, 8.3], [8.553, 8.902, 7.545], [2.047, 3.491, 12.867], [1.719, 0.686, 8.644], [9.287, 1.958, 11.093], [7.022, 5.935, 11.552], [10.117, 0.59, 10.781], [4.899, 0.995, 10.329], [10.156, 10.436, 12.227], [2.967, 1.622, 6.075], [2.766, 3.223, 5.764], [8.082, 9.222, 9.043], [2.188, 3.916, 8.133], [7.795, 7.906, 9.953], [1.734, 4.524, 11.678], [8.873, 7.211, 5.516], [7.969, 4.474, 8.51], [9.904, 9.843, 5.504], [2.728, 4.519, 6.718], [9.378, 5.262, 12.485], [0.227, 0.651, 6.045], [0.451, 7.987, 6.886], [4.494, 1.259, 5.582], [7.472, 3.419, 12.153], [9.219, 10.139, 9.768], [8.494, 4.532, 10.008], [2.878, 8.385, 9.456], [0.987, 1.137, 10.03], [6.161, 8.25, 12.097], [8.563, 2.838, 6.122], [4.803, 1.972, 12.948], [8.208, 5.837, 6.093], [7.099, 2.126, 9.804], [2.876, 1.287, 7.669], [6.936, 0.787, 11.973], [8.455, 3.114, 7.736], [5.592, 3.574, 5.988], [1.358, 5.95, 12.393], [9.53, 8.482, 6.332], [0.432, 0.506, 7.661], [6.58, 5.996, 6.045], [1.726, 0.815, 5.383], [1.838, 7.84, 10.577], [4.114, 5.325, 6.979], [0.811, 6.047, 8.672], [7.326, 1.817, 5.707], [7.443, 7.482, 11.477], [4.427, 10.0, 12.34], [5.22, 0.846, 11.928], [4.608, 8.505, 11.77], [1.43, 6.865, 7.42], [7.72, 2.081, 11.277], [1.761, 5.754, 6.269], [8.162, 4.785, 11.577], [0.666, 4.054, 10.514], [8.563, 4.352, 5.437], [3.518, 7.602, 12.586], [5.712, 1.647, 7.821], [4.34, 8.318, 10.175], [5.797, 2.002, 6.25], [8.659, 7.841, 12.482], [2.737, 7.598, 8.05], [9.898, 2.016, 5.741], [8.197, 3.674, 21.707], [9.671, 10.673, 23.092], [9.758, 3.696, 15.774], [9.672, 3.673, 23.092], [1.833, 8.923, 21.989], [6.528, 10.535, 17.684], [0.466, 5.421, 23.459], [2.946, 7.173, 21.704], [1.924, 3.675, 17.842], [5.667, 7.175, 21.51], [8.525, 1.924, 23.52], [3.274, 5.423, 23.518], [8.195, 7.176, 21.708], [7.283, 4.149, 17.855], [5.826, 3.659, 19.218], [5.419, 7.054, 19.494], [0.466, 8.924, 23.462], [4.789, 8.747, 16.015], [5.666, 10.674, 21.511], [7.822, 4.356, 15.949], [4.437, 2.153, 19.22], [0.185, 5.629, 16.045], [0.42, 3.672, 21.504], [5.715, 1.923, 23.467], [2.949, 3.674, 21.704], [8.526, 8.926, 23.521], [4.42, 3.672, 23.094], [6.843, 1.951, 19.885], [7.084, 1.925, 21.996], [3.273, 1.924, 23.517], [6.554, 8.942, 19.772], [4.496, 3.795, 17.379], [7.085, 5.424, 21.994], [6.477, 0.553, 14.653], [0.346, 7.008, 19.374], [0.471, 10.788, 19.227], [0.417, 10.672, 21.505], [1.27, 6.694, 17.503], [0.418, 7.174, 21.505], [8.527, 5.426, 23.519], [3.141, 5.412, 18.021], [7.082, 8.925, 21.997], [1.836, 5.422, 21.989], [3.993, 3.628, 14.696], [0.576, 3.6, 19.364], [5.553, 10.898, 19.394], [10.09, 2.167, 18.348], [4.417, 10.673, 23.095], [9.745, 5.105, 19.224], [4.481, 5.212, 19.513], [8.944, 7.434, 18.94], [0.134, 1.889, 16.336], [1.834, 1.924, 21.988], [9.671, 7.174, 23.092], [6.543, 7.07, 17.85], [5.715, 5.423, 23.464], [9.372, 10.03, 18.429], [4.418, 7.172, 23.094], [5.67, 3.673, 21.51], [3.32, 1.857, 17.539], [6.965, 5.52, 19.905], [1.532, 0.599, 17.445], [3.273, 8.923, 23.516], [1.254, 8.891, 19.61], [0.466, 1.924, 23.46], [4.461, 1.12, 16.073], [1.717, 5.457, 19.836], [1.615, 1.89, 19.939], [7.827, 8.916, 17.967], [2.945, 10.674, 21.704], [8.194, 10.674, 21.708], [5.714, 8.923, 23.469], [5.872, 7.301, 16.162], [3.848, 10.436, 18.414], [1.787, 4.905, 15.136], [5.306, 1.968, 14.628], [6.403, 5.766, 15.389], [0.817, 8.167, 13.021], [10.014, 6.764, 14.746], [9.638, 0.592, 15.455], [6.304, 3.234, 15.393], [5.873, 10.184, 16.024], [3.676, 7.456, 18.691], [10.068, 6.829, 13.009], [4.997, 4.599, 15.768], [8.81, 5.885, 16.87], [8.552, 10.0, 13.754], [2.784, 8.853, 17.085], [4.202, 6.146, 16.439], [8.184, 5.743, 18.544], [7.27, 8.692, 16.015], [1.861, 2.286, 15.329]]}, "run_times": ["melt and quench of 2 cells with the learned potential PET-MAD, 64 runs (164 atoms): 3,128 to 5,920 s each on 4 vCPUs (AMD EPYC).", "r²SCAN relaxation, 128 runs (164 atoms): 128 to 1,549 s each on 16 vCPUs (AMD EPYC, Intel Xeon).", "HSE06 single point, 4 runs (164 atoms): 584 to 747 s each on 16 vCPUs (Intel Xeon)."]}